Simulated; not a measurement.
{"formula": "Ba2CrF6", "space_group": "P2_1/c", "property": "relaxed structure and formation energy", "method": {"name": "r²SCAN+U (U = 1 eV on Cr)", "program": "dft", "known_error": "On oxides and halides with a U in our tests, it missed measured formation enthalpies by 0.03 eV per atom and volumes by 1% on average. Its competing phases and elements may have used any of our builds. Put on one zero, their energies agreed within 0.13 meV per atom in nine of ten, but about one magnetic run in fifty ended in another state."}, "notes": ["A learned potential took the relaxation's first steps, and DFT finished it. No distortion of lower symmetry was looked for, except any that an order of spins or orbitals brings, so the crystal may be unstable against one.", "The hull is built from a list of measured and predicted phases of these elements, in the same method. Most of those were relaxed by a learned potential and then loosely by DFT, which in a few left the potential's cell as it was.", "The energies of the metals with a U, and of O₂, F₂ and Cl₂, each have a shift that is fitted to measured formation enthalpies.", "In our tests on fluorides of Cr and Co, the method favoured the metal's higher valence by about 0.2 eV per metal atom, which bears on the energy above the hull.", "A label such as F1 counts that element's sites, in the structure's order.", "The formation energy is relative to bcc Ba, Cr's fitted energy and F₂'s fitted energy.", "Its gap is called direct or indirect in the zone of the magnetic cell, which is twice as large as the crystal's primitive cell and folds its bands.", "In our tests on five chlorides and bromides, the gap in r²SCAN with a U was up to 1.5 eV too narrow. We have tested no fluoride, whose gap may be several eV too narrow.", "r²SCAN+U can choose the wrong magnetic order, or give one to a crystal that really has none."], "caution": "Some of these results are doubtful; see the notes after them.", "values": {"formation_energy_eV_per_atom": -3.657, "energy_above_hull_meV_per_atom": 83, "band_gap_eV": 2.74, "gap_is_direct": true, "least_direct_gap_eV": 2.74, "density_g_per_cm3": 4.65, "volume_Å3_per_atom": 17.5, "magnetic_order": "antiferromagnetic", "kind_of_order_is_decided_in_this_method": false, "net_moment_μB_per_formula_unit": 0.0, "dimensions_of_bonding": 3, "is_polar": false, "nearest_neighbours_Å": {"Cr–F": 1.97, "Ba–F": 2.63}, "neighbours": {"Ba": "9 F at 2.63 to 3.04 Å", "Cr": "6 F (2 at 1.97, 2 at 1.98 and 2 at 2.43 Å) [CrF₆ octahedron, uneven bonds, angles 81 to 99°]", "F1": "1 Cr at 1.97 Å and 3 Ba (1 at 2.71, 1 at 2.74 and 1 at 3.04 Å)", "F2": "1 Cr at 2.43 Å and 3 Ba (1 at 2.63, 1 at 2.73 and 1 at 2.77 Å)", "F3": "1 Cr at 1.98 Å and 3 Ba (1 at 2.72, 1 at 2.73 and 1 at 2.74 Å)"}, "shortest_distances_of_other_pairs_Å": {"Ba–Cr": 3.41}, "lowest_mixture_of_other_formulas": [{"formula": "BaCrF5", "space_group": "P2_12_12_1", "share_of_atoms": 0.518, "formation_energy_eV_per_atom": -3.615, "structure_is_from": "the Materials Project"}, {"formula": "BaF2", "space_group": "Fm-3m", "share_of_atoms": 0.444, "formation_energy_eV_per_atom": -4.197, "structure_is_from": "the Materials Project"}, {"formula": "Cr", "share_of_atoms": 0.037}], "energy_above_that_mixture_meV_per_atom": 83}, "structure": {"cell": {"a": 5.332, "b": 7.356, "c": 9.362, "beta": 120.93}, "sites": [["Ba", "4e", 0.2878, 0.1127, 0.7284], ["Cr", "2a", 0, 0, 0], ["F", "4e", 0.1493, 0.0306, 0.239], ["F", "4e", 0.2033, 0.6952, 0.0675], ["F", "4e", 0.352, 0.133, 0.0378]], "relaxed_in": "r²SCAN+U (U = 1 eV on Cr)", "before_relaxation": {"source": "a calculated one from the Alexandria database", "space_group": "P2_1/c", "cell": {"a": 5.654, "b": 7.278, "c": 9.673, "beta": 122.4}, "sites": [["Ba", "4e", 0.2797, 0.1089, 0.7346], ["Cr", "2a", 0, 0, 0], ["F", "4e", 0.129, 0.039, 0.236], ["F", "4e", 0.2068, 0.6983, 0.0663], ["F", "4e", 0.3484, 0.1349, 0.0437]]}}, "notes_on_the_results": {"notes": ["The lowest orders that were compared lie within 1 meV per magnetic atom of each other, so in this method the crystal would order only below about 10 K, if at all, unless other pairs of spins couple more strongly.", "Through its 9 F, Ba shares faces with 2 Ba and 2 Cr, edges with 2 Ba and 1 Cr, and corners with 8 Ba and 1 Cr. Through its 6 F, Cr shares faces with 4 Ba, edges with 2 Ba, and corners with 2 Ba.", "Another structure of this formula, one from the Materials Project in space group Cmce, lies 49 meV per atom below the crystal. That structure has a formation energy of −3.706 eV per atom and 15.8 Å³ per atom, and is listed with 18 atoms in its primitive cell. On its own mesh of k-points, that structure's gap is 2.6 eV in r²SCAN+U (a full calculation may find another magnetic order, and a gap that differs by about 1 eV).", "The lowest calculated mixture of competing phases rests on the fitted energy of Cr, with which that metal's compounds are usually off by 0.1 eV for each of its atoms, and seldom by over 0.3. Alloys and other metal-rich compounds of Cr are left out in r²SCAN+U, and one of them might lower the mixture.", "The magnetic order is undecided, since the lowest states are too close to rank with confidence.", "The gap depends on the order: in r²SCAN+U and on the same k-points, another state, with a net moment of 4.0 μB per formula unit, has a gap that is 0.06 eV narrower.", "Occupations of the d shells' natural orbitals, out of 1 for each spin, with U = 1 eV on Cr: Cr, majority 0.99 × 3, 0.95, 0.19 and minority 0.14, 0.07, 0.06, 0.05, 0.04.", "The electrons with a U may settle in several states, and this is the lowest that a search found in this cell."]}, "run_times": {"relaxation_and_ground_state": ["The learned potential PET-OMat, first guess at the structure, which DFT may not use (18 atoms): 12 s on 4 vCPUs (AMD EPYC).", "r²SCAN+U single point, 6 runs (18 atoms, spin-polarised): from 11 s (24 k-points, light settings) to 31 s (36 k-points, light settings) on 4 vCPUs, summing to 2.0 min.", "r²SCAN+U single point, 11 runs (spin-polarised): from 7 s (36 atoms, 12 k-points, light settings) to 21 s (36 atoms, 64 k-points) on 16 vCPUs (AMD EPYC), summing to 2.0 min.", "r²SCAN+U search for the lowest filling of the orbitals, 2 runs (spin-polarised, light settings): 20 s (36 atoms, 6 k-points) and 48 s (18 atoms, 12 k-points) on 4 vCPUs (AMD EPYC).", "r²SCAN+U relaxation (18 atoms, 36 k-points, spin-polarised, 6 steps): 13 s on 16 vCPUs (AMD EPYC).", "r²SCAN+U single point with band energies, 2 runs (36 atoms, 64 k-points, spin-polarised): 55 s (bands at 69 k-points) and 65 s (bands at 31 k-points) on 16 vCPUs.", "Together these used 81 vCPU-minutes."]}}